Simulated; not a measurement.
{"formula": "Y6In5Sn", "space_group": "Immm", "property": "relaxed structure and formation energy", "method": {"name": "r²SCAN", "program": "dft", "known_error": "On alloys and other crystals with few anions or none in our tests, it missed measured formation enthalpies by 0.05 eV per atom and volumes by 1.5% on average. Its competing phases and elements may have used any of our builds. Put on one zero, their energies agreed within 0.13 meV per atom in nine of ten, but about one magnetic run in fifty ended in another state."}, "notes": ["A learned potential took the relaxation's first steps, and DFT finished it. No distortion of lower symmetry was looked for, except any that an order of spins or orbitals brings, so the crystal may be unstable against one.", "The values with spin–orbit coupling rest on a further run, with no atom moved. All the others leave it out.", "The hull is built from a list of measured and predicted phases of these elements, in the same method. Most of those were relaxed by a learned potential and then loosely by DFT, which in a few left the potential's cell as it was.", "In our tests the cohesive energies of 22 transition metals missed by 0.4 eV per atom on average, and a compound carries its elements' errors in proportion.", "The states at the Fermi level are averaged over about 0.1 eV.", "A label such as Y1 counts that element's sites, in the structure's order.", "The formation energy is relative to hcp Y (ferromagnetic in r²SCAN, unlike the real metal; the moments lower that metal by about 40 meV per Y atom), tetragonal In and grey Sn.", "Our list of phases has no other structure of this formula, so none was compared.", "r²SCAN puts grey tin, the reference for Sn, about 0.1 eV per atom too far below white tin, the metal (against the real difference in Mehl et al., arXiv:2010.07168). So a metal's formation energy can be about 0.1 eV too high for each Sn atom, as our fit to measured intermetallics also finds, with a wide scatter. That changes its energy above the hull only where elemental Sn is a competing phase."], "values": {"formation_energy_eV_per_atom": -0.603, "energy_above_hull_meV_per_atom": 80, "cohesive_energy_eV_per_atom": 3.93, "band_gap_eV": 0.0, "states_at_fermi_level_per_eV_per_atom": 0.47, "unenhanced_sommerfeld_coefficient_mJ_per_K2_per_mol_of_atoms": 1.11, "density_g_per_cm3": 6.39, "volume_Å3_per_atom": 26.55, "magnetic_order": "none", "formation_energy_with_spin_orbit_eV_per_atom": -0.608, "band_gap_with_spin_orbit_eV": 0.0, "states_at_fermi_level_with_spin_orbit_per_eV_per_atom": 0.47, "dimensions_of_bonding": 3, "is_polar": false, "nearest_neighbours_Å": {"Y–In": 3.22, "Y–Sn": 3.23}, "neighbours": {"Y1": "2 Sn at 3.24 Å, 6 In (2 at 3.26, 2 at 3.27 and 2 at 3.31 Å) and 6 Y (1 at 3.67, 4 at 3.76 and 1 at 3.77 Å)", "Y2": "7 In at 3.22 to 3.28 Å, 1 Sn at 3.23 Å and 6 Y at 3.69 to 3.82 Å", "In1": "8 Y (4 at 3.24 and 4 at 3.27 Å)", "In2": "8 Y (6 at 3.26 and 2 at 3.28 Å) and 6 In (2 at 3.72, 2 at 3.73 and 2 at 3.77 Å)", "In3": "8 Y (2 at 3.22, 4 at 3.25 and 2 at 3.31 Å) and 4 In (2 at 3.72 and 2 at 3.73 Å)", "Sn": "8 Y (4 at 3.23 and 4 at 3.24 Å)"}, "shortest_distances_of_other_pairs_Å": {"In–Sn": 3.72}, "lowest_mixture_of_other_formulas": [{"formula": "YIn", "space_group": "Cmcm", "share_of_atoms": 0.479, "formation_energy_eV_per_atom": -0.621, "structure_is_by_analogy": true}, {"formula": "Y11In6Sn4", "space_group": "I4/mmm", "share_of_atoms": 0.438, "formation_energy_eV_per_atom": -0.764, "structure_is_by_analogy": true}, {"formula": "Y3In5", "space_group": "Pnma", "share_of_atoms": 0.083, "formation_energy_eV_per_atom": -0.621, "structure_is_from": "the Materials Project"}], "energy_above_that_mixture_meV_per_atom": 80}, "structure": {"cell": {"a": 5.343, "b": 7.435, "c": 16.041}, "sites": [["Y", "4g", 0, 0.2533, 0], ["Y", "8l", 0, 0.248, 0.335], ["In", "2b", 0, 0.5, 0.5], ["In", "4i", 0, 0, 0.1661], ["In", "4j", 0.5, 0, 0.3281], ["Sn", "2c", 0.5, 0.5, 0]], "relaxed_in": "r²SCAN", "before_relaxation": {"source": "a calculated one from the Alexandria database", "space_group": "Immm", "cell": {"a": 5.376, "b": 7.408, "c": 16.103}, "sites": [["Y", "4g", 0, 0.2535, 0], ["Y", "8l", 0, 0.248, 0.3349], ["In", "2b", 0, 0.5, 0.5], ["In", "4i", 0, 0, 0.1661], ["In", "4j", 0.5, 0, 0.3286], ["Sn", "2c", 0.5, 0.5, 0]]}}, "notes_on_the_results": {"notes": ["The YIn in the mixture lies 17 meV per atom below a measured form, which is in space group Pm-3m (COD 1539397).", "No lower state came from starting with parallel or opposed spins."]}, "run_times": {"relaxation_and_ground_state": ["The learned potential PET-MAD, first guess at the structure, which DFT may not use (12 atoms): 12 s on 4 vCPUs (AMD EPYC).", "r²SCAN single point, 8 runs (12 atoms): from 18 s (120 k-points, light settings) to 59 s (120 k-points, spin-polarised, light settings) on 4 vCPUs (AMD EPYC), summing to 4.6 min.", "r²SCAN single point, 3 runs: from 11 s (12 atoms, 320 k-points) to 31 s (24 atoms, 60 k-points, spin-polarised, light settings) on 16 vCPUs (AMD EPYC), summing to 62 s.", "r²SCAN relaxation (12 atoms, 135 k-points, 5 steps): 11 s on 16 vCPUs (AMD EPYC).", "r²SCAN single point with band energies (12 atoms, 144 k-points, bands at 136 k-points): 17 s on 16 vCPUs (AMD EPYC).", "r²SCAN single point with density of states (12 atoms, 72 k-points, 576-point k-mesh for the density of states): 12 s on 16 vCPUs (AMD EPYC).", "r²SCAN+SOC single point with density of states (12 atoms, 72 k-points, 576-point k-mesh for the density of states): 46 s on 16 vCPUs (AMD EPYC).", "Together these used 59 vCPU-minutes."]}}